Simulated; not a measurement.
{"formula": "CsSbSe2", "space_group": "P2_1/c", "property": "Bader charges", "method": {"name": "r²SCAN+rVV10, with Bader's analysis of the density", "program": "our DFT code", "known_error": "In our tests on over 100 crystals, our DFT code's and VASP's mean charges of an element differed by 0.01 e in the median, and by about 0.3 e at most, in perchlorates, where our DFT code's match a calculation with all the electrons."}, "notes": ["A Bader charge is not an oxidation state: in a salt it's usually smaller, and in an alloy it also counts how the atoms share the space.", "Our own script averages the atoms' charges, and gives any maximum of the density on a bond between two like atoms of a non-metal or metalloid to those atoms.", "The values leave out spin–orbit coupling.", "The remaining notes are on the crystal's structure and ground state.", "A measured crystal that otherwise matches it is reported with a distortion to a lower symmetry, which the calculated one lacks.", "The gap in r²SCAN+rVV10 is typically 20 to 30% too narrow, by our tests."], "values": {"mean_charges_e": {"Cs": 0.8, "Sb": 0.9, "Se": -0.85}, "mean_basin_volumes_Å3": {"Cs": 38.3, "Sb": 27.4, "Se": 37.5}}, "structure": {"cell": {"a": 7.571, "b": 10.191, "c": 7.477, "beta": 102.74}, "sites": [["Cs", "4e", 0.1655, 0.0614, 0.2881], ["Sb", "4e", 0.4096, 0.6692, 0.369], ["Se", "4e", 0.1724, 0.7476, 0.5453], ["Se", "4e", 0.3233, 0.07, 0.7964]], "relaxed_in": "r²SCAN+rVV10", "starting_structure": "a calculated one from the Materials Project"}, "ground_state": {"method": "r²SCAN+rVV10", "program": "our DFT code", "energy_above_hull_meV_per_atom": 0, "magnetic_order": "none"}, "run_times": {"this_property": ["Our DFT code, r²SCAN+rVV10 single point with Bader charges (16 atoms, 72 k-points): 20 s on 16 vCPUs (AMD EPYC)."]}}